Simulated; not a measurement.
{"formula": "Tl2MgTe2", "space_group": "Ibam", "property": "effective masses", "method": {"name": "r²SCAN+rVV10 without spin–orbit coupling or phonons, as the bare bands' conductivity masses, averaged over each edge's carriers at 300 K", "program": "The DFT code and BoltzTraP2 26.3.1", "known_error": "Without spin–orbit coupling, masses in compounds of Tl, Pb, Bi, Po or At can be far off, and in our tests on two lead chalcogenides were about four times the measured ones or more."}, "notes": ["A carrier's mass is the harmonic mean over directions.", "The distance to the next band is the least at one k-point, among the states within 0.1 eV of the edge.", "Spin–orbit coupling on its heavy atoms can change the masses markedly.", "Coordinates of k are in the reciprocal axes of the conventional cell.", "The remaining notes are on the crystal's structure and ground state.", "The gap in r²SCAN+rVV10 is typically 20 to 30% too narrow, by our tests.", "With spin–orbit coupling a gap in r²SCAN+rVV10 is usually too narrow, so it needn't be nearer the real one than the gap without."], "structure": {"cell": {"a": 7.181, "b": 13.88, "c": 6.901}, "sites": [["Tl", "8j", 0.1719, 0.3565, 0], ["Mg", "4a", 0, 0, 0.25], ["Te", "8j", 0.2117, 0.1156, 0]], "relaxed_in": "r²SCAN+rVV10", "starting_structure": "a calculated one from the Alexandria database"}, "values": {"electron_mass_mₑ": 0.34, "electron_masses_by_direction_mₑ": {"along c": 0.29, "along a": 0.29, "along b": 0.54}, "electron_density_of_states_mass_mₑ": 1.1, "effective_density_of_conduction_states_at_300_K_per_cm3": 3.1e+19, "conduction_bottom_at": "near k = (0.55, 0, 0.34)", "distance_to_the_next_conduction_band_eV": 0.06, "hole_mass_mₑ": 0.78, "hole_masses_by_direction_mₑ": {"along a": 0.47, "along b": 0.66, "along c": 4.2}, "hole_density_of_states_mass_mₑ": 2.7, "effective_density_of_valence_states_at_300_K_per_cm3": 1.1e+20, "valence_top_at": "near k = (0.46, 0.16, 0)", "distance_to_the_next_valence_band_eV": 0.06}, "ground_state": {"method": "r²SCAN+rVV10", "program": "dft", "energy_above_hull_meV_per_atom": 49, "magnetic_order": "none"}, "run_times": {"this_property": ["r²SCAN+rVV10 single point with band energies, 2 runs (10 atoms, 32 k-points): 9 s (bands at 2 k-points) and 20 s (bands at 32 k-points) on 4 vCPUs (Intel Xeon).", "r²SCAN+rVV10 single point with band energies, 5 runs (10 atoms, 32 k-points): from 12 s (bands at 198 k-points) to 25 s (bands at 320 k-points) on 16 vCPUs, summing to 85 s.", "BoltzTraP2, band interpolation and Boltzmann transport (10 atoms, 6 bands, 710 irreducible k-points): 12 s on 4 vCPUs (AMD EPYC).", "Together these used 25 vCPU-minutes."]}}